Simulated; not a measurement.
{"formula": "Y3VFe8", "space_group": "R3m", "property": "magnetic ground state among collinear orders", "method": {"name": "r²SCAN", "program": "dft", "known_error": "On metals of V to Ni other than oxides and halides in our tests, it told rightly whether a magnet has a net moment or is an antiferromagnet in 82 of 96, made strong magnets' net moments 14% too large on average, and gave moments to 13 of 22 that have no magnetic order. Its competing phases and elements may have used any of our builds. Put on one zero, their energies agreed within 0.13 meV per atom in nine of ten, but about one magnetic run in fifty ended in another state."}, "notes": ["The moments are spins alone, and a site's is that within a sphere whose radius is about 0.4 of its atom's shortest bond.", "A label such as Y1 counts that element's sites, in the structure's order.", "Moments that are too large can reverse the polarisation's sign, as they do in iron.", "r²SCAN puts the magnetic metals Cr, Fe and Co too low in energy beside many of their compounds, so one that has been made can seem unstable, most of all where that element is among its competing phases.", "In our tests r²SCAN made most magnetic metals' net moments too large, a few by over half. A weak moment can be several times too large, and even a large one may not be real."], "caution": "Some of these results are doubtful; see the notes after them.", "values": {"magnetic_order": "ferrimagnetic", "kind_of_order_is_decided_in_this_method": true, "net_moment_μB_per_formula_unit": 13.83, "magnetisation_T": 0.85, "site_moments_μB": {"Y1": -0.38, "Y2": -0.53, "Y3": -0.49, "V": -2.74, "Fe1": 2.67, "Fe2": 2.62, "Fe3": 2.67, "Fe4": 2.63}, "spin_polarisation_at_fermi_level_percent": -35, "list_of_orders": [{"order": "the ground state's order (spins opposed in none of the Fe1–Fe3 pairs at 2.52 Å, none of the Fe1–Fe4 pairs at 2.52 Å, none of the Fe2–Fe3 pairs at 2.59 Å, none of the Fe2–Fe4 pairs at 2.61 Å and all of the Fe4–V pairs at 2.92 Å)", "energy_meV_per_magnetic_atom": 0}, {"order": "spins opposed in none of the Fe1–Fe3 pairs at 2.52 Å, none of the Fe1–Fe4 pairs at 2.52 Å, none of the Fe2–Fe3 pairs at 2.59 Å, all of the Fe2–Fe4 pairs at 2.61 Å and all of the Fe4–V pairs at 2.92 Å", "energy_meV_per_magnetic_atom": 76}, {"order": "spins opposed in none of the Fe1–Fe3 pairs at 2.52 Å, none of the Fe1–Fe4 pairs at 2.52 Å, all of the Fe2–Fe3 pairs at 2.59 Å, none of the Fe2–Fe4 pairs at 2.61 Å and all of the Fe4–V pairs at 2.92 Å", "energy_meV_per_magnetic_atom": 85}, {"order": "spins opposed in all of the Fe1–Fe3 pairs at 2.52 Å, none of the Fe1–Fe4 pairs at 2.52 Å, none of the Fe2–Fe3 pairs at 2.59 Å, none of the Fe2–Fe4 pairs at 2.61 Å and none of the Fe4–V pairs at 2.92 Å", "energy_meV_per_magnetic_atom": 120}]}, "structure": {"cell": {"a": 5.121, "c": 25.063}, "sites": [["Y", "3a", 0, 0, 0], ["Y", "3a", 0, 0, 0.1267], ["Y", "3a", 0, 0, 0.5048], ["V", "3a", 0, 0, 0.6284], ["Fe", "3a", 0, 0, 0.3144], ["Fe", "3a", 0, 0, 0.8148], ["Fe", "9b", 0.1668, 0.8332, 0.8998], ["Fe", "9b", 0.1674, 0.8326, 0.3956]], "relaxed_in": "r²SCAN", "starting_structure": "a guess, made by putting other elements into a known structure and scaling its cell"}, "ground_state": {"method": "r²SCAN", "program": "dft", "energy_above_hull_meV_per_atom": 74}, "notes_on_the_results": {"notes": ["By their coarse meshes of k-points, the list's energies can be several meV off.", "The polarisation is averaged over about 0.1 eV, and is negative since it favours the minority spin.", "Spins are parallel out to 2.61 Å, and opposed in all of the Fe4–V pairs at 2.92 Å and in all of the Fe3–V pairs at 2.99 Å.", "This is the lowest state found from 64 collinear starts. The list's distances and energies, per V or Fe atom, are from rougher runs with fewer k-points, on the structure relaxed from parallel spins. Some spins of a parallel start turned over by themselves, so there is no relaxed parallel state to compare with. The list leaves out further states, from +105 up."]}}